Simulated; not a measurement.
{"formula": "NiIr4Ga3", "space_group": "I4/mmm", "property": "magnetic ground state among collinear orders", "method": {"name": "r²SCAN", "program": "dft", "known_error": "On metals of V to Ni other than oxides and halides in our tests, it told rightly whether a magnet has a net moment or is an antiferromagnet in 82 of 96, made strong magnets' net moments 14% too large on average, and gave moments to 13 of 22 that have no magnetic order. Its competing phases and elements may have used any of our builds. Put on one zero, their energies agreed within 0.13 meV per atom in nine of ten, but about one magnetic run in fifty ended in another state."}, "notes": ["The moments are spins alone, and a site's is that within a sphere whose radius is about 0.4 of its atom's shortest bond.", "The values with spin–orbit coupling rest on a further run, with no atom moved and the spins started along c. All the others leave it out.", "Moments that are too large can reverse the polarisation's sign, as they do in iron.", "In our tests r²SCAN made most magnetic metals' net moments too large, a few by over half. A weak moment can be several times too large, and even a large one may not be real."], "caution": "Some of these results are doubtful; see the notes after them.", "structure": {"cell": {"a": 4.25, "c": 11.971}, "sites": [["Ni", "2a", 0, 0, 0], ["Ir", "8g", 0, 0.5, 0.1249], ["Ga", "2b", 0, 0, 0.5], ["Ga", "4e", 0, 0, 0.2464]], "relaxed_in": "r²SCAN", "starting_structure": "a calculated one from the Alexandria database"}, "values": {"magnetic_order": "ferromagnetic", "kind_of_order_is_decided_in_this_method": false, "net_moment_μB_per_formula_unit": 1.67, "magnetisation_T": 0.18, "site_moments_μB": {"Ni": 1.07, "Ir": 0.16}, "spin_polarisation_at_fermi_level_percent": -28, "with_spin_orbit": {"sizes_of_spin_moments_μB": {"Ni": 1.06, "Ir": 0.17}, "net_spin_moment_μB_per_formula_unit": 1.7}, "without_it_on_the_same_k_points": {"sizes_of_spin_moments_μB": {"Ni": 1.09, "Ir": 0.17}, "net_spin_moment_μB_per_formula_unit": 1.73}, "list_of_orders_from_another_structure_or_filling": [{"order": "spins opposed in none of the Ni–Ni pairs at 4.25 Å and all at 6.69 Å", "energy_meV_per_magnetic_atom": -19.2}, {"order": "spins opposed in 1/4 of the Ni–Ni pairs at 4.25 Å and 3/4 at 6.69 Å", "energy_meV_per_magnetic_atom": -18.9}, {"order": "spins opposed in half of the Ni–Ni pairs at 4.25 Å and half at 6.69 Å", "energy_meV_per_magnetic_atom": -13.2}, {"order": "spins opposed in all of the Ni–Ni pairs at 4.25 Å and half at 6.69 Å", "energy_meV_per_magnetic_atom": -8.2}, {"order": "parallel spins", "energy_meV_per_magnetic_atom": 0}]}, "ground_state": {"method": "r²SCAN", "program": "dft", "energy_above_hull_meV_per_atom": 4}, "notes_on_the_results": {"notes": ["By their coarse meshes of k-points, the list's energies can be several meV off.", "The runs in the list of orders had another structure, spin state or filling of the orbitals than the ground state, so their energies don't measure the coupling of its spins.", "The polarisation is averaged over about 0.1 eV, and is negative since it favours the minority spin.", "The magnetic order is undecided, since an order that lay near or below parallel spins in rougher runs has no final run on this structure. The values are for the lowest that has one.", "This is the lowest state found from seven collinear starts. The list's distances and energies, per Ni, are from rougher runs with fewer k-points, on the structure to which parallel spins first relaxed. With the two compared states relaxed and with the full k-points, the best other state (spins opposed in 1/4 of the pairs at 4.25 Å and 3/4 at 6.69 Å) lies 26 meV per Ni higher. The list leaves out further states, from +2.2 up.", "Parallel spins gain 41 meV per Ni by a distortion that changes the crystal's symmetry, to which an opposed order led.", "A distortion to a lower symmetry shifts atoms by up to 0.02 Å, which is averaged out in the structure that is given.", "Another order, which lay 19.2 meV per Ni below parallel spins in the rougher runs, has no final run on this state's structure. So their lead may be smaller."]}}